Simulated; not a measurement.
{"about": "The threshold displacement energy is the least kinetic energy that one atom of a crystal has to be given for a defect to be left behind. It decides which ions and electrons damage the crystal in plasma etching, ion implantation and electron microscopy, and it depends strongly on the direction of the kick.", "case": "Si, bonded to 3 N and 1 O, in Si2N2O (sinoite structure), kicked in one direction (random direction 6, along [0.15 0.22 −1], 48° from pointing at a bonded neighbour)", "series": ["Displacing Si, bonded to 3 N and 1 O, in Si2N2O (sinoite structure), as the kick's direction (indexed in axes of about 8.9, 5.5 and 4.8 Å) changes", "Displacing an atom A, bonded to 3 X and 1 Z, in crystals A2X2Z of the sinoite structure, with the kick's direction fixed (random direction 6, along [0.15 0.22 −1], 48° from pointing at a bonded neighbour), as the crystal changes"], "method": "Born–Oppenheimer molecular dynamics in r²SCAN, in VASP (plane waves to 400 eV, the PAW files Si_GW, N_GW_new, O_GW_new, the Γ point alone, no spin, and Gaussian smearing of 0.1 eV), in a cell of 200 atoms at the lattice constants of r²SCAN. One atom of the relaxed crystal is given the kick, and our own velocity Verlet integrator moves the atoms on VASP's forces. Friction on the half of the atoms that lie farthest from the kick stands in for the rest of the crystal. A trajectory ends once every atom is back on a site of its own element, though not necessarily its first one, or once the damage has stopped changing. What is left is then relaxed, and counts as damage if an atom is still out of place and the cell lies over 0.5 eV above the perfect one. The kick is raised in strides of 20%, or more while no atom gets far, and the first stride that leaves damage is halved. Where an atom first went over 1.8 bonds and came back, at under two thirds of the threshold, the kicks 9.5% on either side are tried too. In this direction the damage was watched three times as long as in others, since that of one kick had healed, or seemed to change, after the usual time.", "limits": "The nuclei are classical and start at rest, with no thermal or zero-point motion, which would blur the threshold. The electrons stay in their lowest state without spin, so excited states and doping play no part. The cell as a whole is neutral, though a vacancy and an interstitial in it can take opposite charges. Damage counts as lasting if it's still there at the end, however small the barrier to its healing, so much of it may not survive at room temperature. A stronger kick doesn't always leave more damage, and a narrow window of damage can be missed between the kicks that were tried, or below them.", "tests_of_the_method": "The cell's size, the friction and the rules for ending a trajectory were tested without DFT, on 180 thresholds in eight classical models of Si, diamond, SiC, GaN, CdTe, quartz and MgO, against longer runs in cells of about 4,000 atoms with no friction, and with the damage relaxed in both. Of the thresholds for any damage, 60% were the same and 86% within 20%, but 8% differed by over a factor of 1.5, and those for a vacancy and an interstitial did about as well. In the same models a search in steps of 9.5% found a lower window of damage in a tenth of the cases, a median 30% lower. The PAW files' errors at short range are from two free atoms' energy in r²SCAN, in VASP at 400 eV, less that with all electrons, in PySCF. Of 24 relaxed vacancy–interstitial pairs that were drawn at random (in Al2O3, AlN, GaAs, Ge, MgO, Si3N4, SiC, SiGe, SiO2), and run for 0.5 ps at about 250 K, 24 lasted. ", "lab_check": "In oxides this method missed its check against measurements. It sets r²SCAN's least threshold for a vacancy and an interstitial, over 10 to 16 directions, against one study's least threshold for each atom, as measured by irradiation with electrons: Al in Al2O3, 16.4 against 18 eV (−9%, Radiation Effects 74, 181 (1983)); O in Al2O3, 21.6 against 76 eV (−72%, Radiation Effects 74, 181 (1983)); O in MgO, 19.7 against 49 eV (−60%, J. Chem. Phys. 90, 807 (1989)). Other measurements for O in Al2O3 run from 40 to 90 eV. The median error is 60%, against a pass mark of 25%. Of the 3 pairs whose measured values differ by a factor of 1.5 or more, 3 are in the right order, against a mark of 80%, and the error in their log ratios is 81% of those ratios' size, against a mark of 50%. That is 3 of the 6 atoms that were planned, and the rest were left out for their cost and their little use in chips. Our damage may be among any element and has to last only a picosecond or less, whereas a measurement is put down to one element, and sees only defects that last far longer. The cause of the miss isn't known. These lowest pairs were each run for 0.5 ps at about 280 K and at 890 K. That of O in Al2O3 healed in one of its two runs, but the next lowest, at 23.7 eV, lasted, as did the other two.", "crystal_in_r²SCAN": {"name": "Si2N2O (sinoite structure)", "axes_in_which_directions_are_indexed_Å": {"a": [8.882, 0.0, 0.0], "b": [0.0, 5.493, 0.0], "c": [0.0, 0.0, 4.853]}, "volume_per_atom_Å³": 11.84, "masses_Da": {"Si": 28.08, "N": 14.01, "O": 16.0}, "shortest_distance_between_the_supercell's_images_Å": 14.3, "the_struck_atom's_bonds_Å": {"O": [1.63], "N": [1.72, 1.72, 1.73]}, "the_struck_atom's_Bader_charge": 3.12, "mean_Bader_charges": {"Si": 3.12, "N": -2.3, "O": -1.63}}, "direction": {"name": "random direction 6, along [0.15 0.22 −1], 48° from pointing at a bonded neighbour", "unit_vector": [0.264, 0.234, -0.936], "atoms_near_its_line": [{"element": "N", "ahead_Å": 0.66, "aside_Å": 1.59}, {"element": "N", "ahead_Å": 1.15, "aside_Å": 1.29}, {"element": "Si", "ahead_Å": 2.66, "aside_Å": 1.25}, {"element": "N", "ahead_Å": 3.1, "aside_Å": 0.79}]}, "threshold_displacement_energy_in_r²SCAN": {"for_any_lasting_damage": {"eV": 59.0, "between_eV": [56.3, 61.6]}, "for_a_vacancy_and_an_interstitial": {"eV": 59.0, "between_eV": [56.3, 61.6]}, "about": "Each is the middle of the two kicks that it lies between. The second needs an empty site: one that is left over when as many sites as possible are each given an atom of their own, within 0.8 of their shortest bond, or 0.65 for an atom of another element that has a nearer site. In this open network, an atom with up to four neighbours also fills its first site while it keeps half of them, and has no bond to its own element. And a left-over site with up to four neighbours counts as empty only if the changes in all the atoms' coordination numbers, taken without sign and with 2 more for each bond between anions, add up to more than its own number of neighbours. Otherwise the network is taken to have only switched bonds. The second is usually sought up to three times the first, or 153 eV. The first also counts switched bonds and swapped atoms, if they cost over 0.5 eV. Either counts damage among any of the crystal's elements, and not only the struck one."}, "kicks_tried_in_r²SCAN": [{"kick_eV": 11.9, "outcome": "no damage: the crystal healed", "farthest_move_of_the_struck_atom_Å": 1.26, "most_kinetic_energy_of_another_atom_eV": 2.0, "fs": 115, "steps": 45, "drift_in_energy_as_percent_of_the_kick": 1.5}, {"kick_eV": 14.3, "outcome": "no damage: the crystal healed", "farthest_move_of_the_struck_atom_Å": 1.36, "most_kinetic_energy_of_another_atom_eV": 2.2, "fs": 125, "steps": 52, "drift_in_energy_as_percent_of_the_kick": 1.9}, {"kick_eV": 17.2, "outcome": "no damage: the crystal healed", "farthest_move_of_the_struck_atom_Å": 1.48, "most_kinetic_energy_of_another_atom_eV": 2.4, "fs": 118, "steps": 51, "drift_in_energy_as_percent_of_the_kick": 1.6}, {"kick_eV": 20.6, "outcome": "no damage: the crystal healed", "farthest_move_of_the_struck_atom_Å": 1.6, "most_kinetic_energy_of_another_atom_eV": 2.8, "fs": 118, "steps": 53, "drift_in_energy_as_percent_of_the_kick": 1.1}, {"kick_eV": 24.8, "outcome": "no damage: the crystal healed", "farthest_move_of_the_struck_atom_Å": 1.71, "most_kinetic_energy_of_another_atom_eV": 3.0, "fs": 121, "steps": 60, "drift_in_energy_as_percent_of_the_kick": 0.3}, {"kick_eV": 29.7, "outcome": "no damage: the crystal healed", "farthest_move_of_the_struck_atom_Å": 1.82, "most_kinetic_energy_of_another_atom_eV": 3.3, "fs": 122, "steps": 66, "drift_in_energy_as_percent_of_the_kick": 0.0}, {"kick_eV": 35.7, "outcome": "no damage: the crystal healed", "farthest_move_of_the_struck_atom_Å": 1.94, "most_kinetic_energy_of_another_atom_eV": 5.3, "fs": 116, "steps": 68, "drift_in_energy_as_percent_of_the_kick": 0.1}, {"kick_eV": 42.8, "outcome": "no damage: the crystal healed", "farthest_move_of_the_struck_atom_Å": 2.07, "most_kinetic_energy_of_another_atom_eV": 7.6, "fs": 139, "steps": 85, "drift_in_energy_as_percent_of_the_kick": 0.3}, {"kick_eV": 51.4, "outcome": "no damage: the crystal healed", "farthest_move_of_the_struck_atom_Å": 2.24, "most_kinetic_energy_of_another_atom_eV": 10.6, "fs": 192, "steps": 114, "drift_in_energy_as_percent_of_the_kick": 0.1}, {"kick_eV": 56.3, "outcome": "no damage: the crystal healed", "farthest_move_of_the_struck_atom_Å": 2.39, "most_kinetic_energy_of_another_atom_eV": 12.5, "fs": 416, "steps": 190, "drift_in_energy_as_percent_of_the_kick": -0.1}, {"kick_eV": 61.6, "outcome": "damage (empty sites: 1 N; atoms between sites or sharing one: 1 N and 1 Si)", "farthest_move_of_the_struck_atom_Å": 2.57, "most_kinetic_energy_of_another_atom_eV": 14.6, "stored_energy_eV": 6.67, "fs": 1028, "steps": 390, "drift_in_energy_as_percent_of_the_kick": -0.5}], "course_of_the_weakest_damaging_kick_in_r²SCAN": {"kick_eV": 61.6, "columns": ["fs", "the struck atom's distance from its site, Å", "its kinetic energy, eV", "the cell's potential energy, eV"], "rows": [[3.29, 0.66, 54.64, 6.73], [4.98, 0.98, 49.29, 11.04], [7.36, 1.4, 42.63, 15.74], [11.28, 2.0, 22.02, 31.65], [16.14, 2.33, 3.15, 28.51], [24.57, 2.53, 1.48, 26.54], [37.16, 2.52, 3.63, 38.29], [54.68, 2.47, 0.49, 46.95], [83.12, 2.01, 1.16, 41.91], [123.6, 1.46, 1.57, 35.35], [183.64, 1.58, 0.33, 33.7], [275.7, 1.03, 0.09, 31.72], [413.06, 0.36, 0.17, 21.95], [620.26, 0.19, 0.18, 13.17], [929.81, 0.21, 0.0, 9.78]], "highest_potential_energy": {"eV": 48.67, "as_percent_of_the_kick": 79, "fs": 71.3, "the_struck_atom's_distance_from_its_site_Å": 2.36}, "most_kinetic_energy_of_another_atom": {"element": "N", "eV": 14.62, "fs": 15.3}, "closest_approaches_Å": {"N–N": 1.07, "N–O": 1.52, "N–Si": 1.17, "O–O": 2.31, "O–Si": 1.41, "Si–Si": 1.69}, "error_of_the_PAW_files_for_two_free_atoms_that_close_as_percent_of_the_kick": {"N–N": 0.4, "N–O": 0.1, "N–Si": 0.0, "O–Si": 0.1, "Si–Si": 0.0}}, "what_it_leaves_in_r²SCAN": {"kick_eV": 61.6, "the_struck_atom_ends": "on its own site, 0.3 Å from its start", "empty_sites": [{"element": "N", "from_the_struck_atom's_site_Å": 3.2}], "atoms_out_of_place": 2, "those_atoms": [{"atom": "another N (number 127)", "moved_Å": 1.49, "nearest_site": "Si", "from_that_site_Å": 1.33, "from_the_nearest_empty_site_or_its_periodic_image_Å": 1.38, "shares_that_site_with_number": 123, "neighbours_Å": [["N", 1.48], ["Si", 1.65], ["Si", 1.76]]}, {"atom": "another Si (number 123)", "moved_Å": 0.68, "nearest_site": "Si", "from_that_site_Å": 0.68, "from_the_nearest_empty_site_or_its_periodic_image_Å": 1.45, "shares_that_site_with_number": 127, "neighbours_Å": [["O", 1.62], ["N", 1.65], ["N", 1.72], ["Si", 2.32], ["Si", 2.75]]}], "atoms_that_took_a_like_atom's_site": 1, "stored_energy_eV": 6.67, "stored_as_percent_of_the_kick": 11}, "energies_by_method": {"about": "Single points in VASP, without spin, on the r²SCAN structures from the kick of 61.6 eV, each less the perfect cell's energy in the same method. They show how far the methods agree on the energies behind the threshold, and aren't thresholds themselves.", "potential_energy_of_its_highest_frame": {"r²SCAN": {"eV": 48.67}, "PBEsol": {"eV": 45.24, "percent_over_r²SCAN": -7.1}, "RPBE": {"eV": 45.18, "percent_over_r²SCAN": -7.2}, "HSE06": {"eV": 49.37, "percent_over_r²SCAN": 1.4}, "with_other_settings": {"r²SCAN on four k-points": {"eV": 48.67, "percent_over_r²SCAN": 0.0}}, "the_methods_agree_on_its_sign": true}, "energy_stored_in_the_relaxed_damage": {"r²SCAN": {"eV": 6.67}, "PBEsol": {"eV": 6.13, "percent_over_r²SCAN": -8.2}, "RPBE": {"eV": 6.21, "percent_over_r²SCAN": -7.0}, "HSE06": {"eV": 6.54, "percent_over_r²SCAN": -2.0}, "with_other_settings": {"r²SCAN on four k-points": {"eV": 6.67, "percent_over_r²SCAN": 0.0}}, "the_methods_agree_on_its_sign": true}, "spin": "In r²SCAN, a start from parallel moments on the atoms around the damage finds no lower state with spin."}, "projectiles_from_r²SCAN's_threshold_for_any_damage": {"about": "The least energy with which each could hand a free atom of this element 59.0 eV, in one head-on collision. These aren't a real ion's thresholds: it loses energy on its way in and pushes on several atoms at once, but in a compound can hand on more by way of another element's atom.", "ions_eV": {"H": 441.0, "He": 135.0, "B": 73.5, "F": 61.3, "Ar": 60.9, "As": 74.4, "Xe": 102.0}, "electron_keV": 505.0}, "doubts": ["Some of these results are doubtful; see the notes after them."], "structures": {"about": "Lengths are in Å, positions are Cartesian, and atoms are counted from 0.", "primitive_cell": {"symbols": ["Si", "Si", "Si", "Si", "N", "N", "N", "N", "O", "O"], "cell": [[4.4412, -2.7465, 0.0], [4.4412, 2.7465, 0.0], [0.0, 0.0, 4.8528]], "positions": [[1.5688, -0.8306, 0.0012], [7.3137, 0.8306, 2.4276], [7.3137, -0.8306, 0.0012], [1.5688, 0.8306, 2.4276], [1.9322, -0.6825, 1.6759], [6.9502, 0.6825, 4.1023], [6.9502, -0.6825, 1.6759], [1.9322, 0.6825, 4.1023], [4.4412, 1.5741, 4.5989], [4.4412, -1.5741, 2.1725]]}, "struck_atom_of_the_primitive_cell": 0, "supercell_in_primitive_vectors": [[2, 0, 2], [-2, -1, 1], [2, -2, -2]], "struck_atom_of_the_supercell": {"number": 0, "starts_at": [-7.313, -0.829, 4.854]}, "supercell_after_the_kick_of_61.6_eV": {"symbols": ["Si", "Si", "Si", "Si", "N", "N", "N", "N", "O", "O", "Si", "Si", "Si", "Si", "N", "N", "N", "N", "O", "O", "Si", "Si", "Si", "Si", "N", "N", "N", "N", "O", "O", "Si", "Si", "Si", "Si", "N", "N", "N", "N", "O", "O", "Si", "Si", "Si", "Si", "N", "N", "N", "N", "O", "O", "Si", "Si", "Si", "Si", "N", "N", "N", "N", "O", "O", "Si", "Si", "Si", "Si", "N", "N", "N", "N", "O", "O", "Si", "Si", "Si", "Si", "N", "N", "N", "N", "O", "O", "Si", "Si", "Si", "Si", "N", "N", "N", "N", "O", "O", "Si", "Si", "Si", "Si", "N", "N", "N", "N", "O", "O", "Si", "Si", "Si", "Si", "N", "N", "N", "N", "O", "O", "Si", "Si", "Si", "Si", "N", "N", "N", "N", "O", "O", "Si", "Si", "Si", "Si", "N", "N", "N", "N", "O", "O", "Si", "Si", "Si", "Si", "N", "N", "N", "N", "O", "O", "Si", "Si", "Si", "Si", "N", "N", "N", "N", "O", "O", "Si", "Si", "Si", "Si", "N", "N", "N", "N", "O", "O", "Si", "Si", "Si", "Si", "N", "N", "N", "N", "O", "O", "Si", "Si", "Si", "Si", "N", "N", "N", "N", "O", "O", "Si", "Si", "Si", "Si", "N", "N", "N", "N", "O", "O", "Si", "Si", "Si", "Si", "N", "N", "N", "N", "O", "O"], "cell": [[8.8825, -5.4931, 9.7056], [-13.3237, 2.7465, 4.8528], [0.0, -10.9861, -9.7056]], "positions": [[-7.34, -1.0, 5.05], [-1.57, 0.83, 7.28], [-1.56, -0.83, 4.86], [-7.32, 0.8, 7.33], [-7.05, -0.79, 6.71], [-1.94, 0.68, 8.96], [-1.92, -0.69, 6.53], [-6.96, 0.71, 9.0], [-4.45, 1.58, 9.46], [-4.45, -1.55, 7.05], [-7.29, -6.25, 0.03], [-1.55, -4.67, 2.43], [-1.6, -6.32, 0.01], [-7.32, -4.57, 2.5], [-6.9, -6.07, 1.7], [-1.88, -4.81, 4.11], [-1.93, -6.18, 1.69], [-6.96, -4.82, 4.17], [-4.4, -4.06, 4.65], [-4.43, -7.04, 2.2], [-2.91, -3.56, 0.04], [2.88, -1.9, 2.39], [2.88, -3.6, -0.01], [-2.85, -1.92, 2.45], [-2.5, -3.43, 1.7], [2.52, -2.04, 4.06], [2.51, -3.42, 1.66], [-2.51, -2.07, 4.13], [0.01, -1.18, 4.56], [0.01, -4.32, 2.14], [-2.85, -3.6, 4.87], [2.89, -1.86, 7.2], [2.9, -3.56, 4.78], [-2.88, -1.91, 7.28], [-2.51, -3.42, 6.54], [2.55, -1.98, 8.86], [2.51, -3.37, 6.44], [-2.53, -2.06, 8.96], [0.0, -1.2, 9.41], [-0.02, -4.32, 6.91], [-2.89, -3.58, 9.7], [2.8, -1.99, 12.09], [2.9, -3.51, 9.55], [-2.87, -1.91, 12.13], [-2.55, -3.43, 11.38], [2.43, -2.17, 13.77], [2.42, -3.41, 11.18], [-2.51, -2.07, 13.8], [-0.01, -1.17, 14.3], [-0.04, -4.3, 11.84], [1.58, -0.84, -0.02], [7.3, 0.81, 2.42], [7.33, -0.92, -0.01], [1.58, 0.85, 2.41], [1.93, -0.67, 1.65], [6.95, 0.72, 4.11], [6.95, -0.73, 1.68], [1.95, 0.7, 4.08], [4.47, 1.62, 4.63], [4.45, -1.56, 2.15], [-2.86, -9.07, -4.86], [2.85, -7.4, -2.42], [2.89, -9.05, -4.86], [-2.88, -7.42, -2.42], [-2.52, -8.93, -3.18], [2.48, -7.56, -0.75], [2.5, -8.9, -3.19], [-2.52, -7.56, -0.75], [-0.03, -6.64, -0.27], [-0.01, -9.78, -2.69], [-2.88, -9.07, 0.01], [2.87, -7.42, 2.41], [2.85, -9.07, -0.01], [-2.87, -7.41, 2.44], [-2.52, -8.92, 1.68], [2.51, -7.58, 4.08], [2.51, -8.94, 1.67], [-2.5, -7.56, 4.11], [0.01, -6.68, 4.59], [0.0, -9.8, 2.19], [-2.88, -9.07, 4.86], [2.87, -7.37, 7.28], [2.86, -9.09, 4.86], [-2.9, -7.41, 7.27], [-2.5, -8.92, 6.53], [2.48, -7.44, 8.96], [2.51, -8.9, 6.54], [-2.56, -7.55, 8.95], [-0.05, -6.65, 9.32], [0.02, -9.81, 7.04], [1.55, -6.33, -4.86], [7.38, -4.55, -2.09], [7.25, -6.17, -4.76], [1.54, -4.66, -2.43], [1.91, -6.17, -3.19], [7.05, -4.93, -0.47], [6.83, -5.93, -3.07], [1.92, -4.81, -0.76], [4.44, -4.05, -0.21], [4.42, -7.04, -2.62], [1.55, -6.32, -0.01], [7.34, -4.71, 2.52], [7.38, -6.45, 0.15], [1.58, -4.66, 2.4], [1.93, -6.18, 1.66], [7.0, -4.82, 4.19], [7.03, -6.27, 1.82], [1.95, -4.81, 4.07], [4.46, -3.93, 4.56], [4.44, -7.05, 2.19], [1.58, -6.33, 4.81], [7.32, -4.65, 7.3], [7.32, -6.35, 4.91], [1.57, -4.61, 7.13], [1.95, -6.16, 6.47], [6.98, -4.81, 8.97], [6.98, -6.19, 6.58], [1.95, -4.71, 8.77], [4.46, -3.9, 9.37], [4.44, -7.03, 7.05], [1.49, -6.15, 9.59], [7.32, -4.66, 12.13], [7.33, -6.33, 9.72], [1.45, -4.81, 11.48], [2.09, -5.09, 13.98], [6.97, -4.81, 13.81], [6.98, -6.19, 11.39], [2.22, -5.7, 12.65], [4.46, -3.91, 14.26], [4.46, -7.06, 11.95], [6.02, -3.57, 4.88], [11.76, -1.92, 7.28], [11.76, -3.58, 4.85], [6.02, -1.89, 7.28], [6.37, -3.42, 6.56], [11.38, -2.07, 8.95], [11.41, -3.43, 6.53], [6.37, -2.05, 8.96], [8.87, -1.15, 9.48], [8.89, -4.28, 7.03], [1.57, -11.8, -4.9], [7.32, -10.1, -2.4], [7.31, -11.78, -4.83], [1.56, -10.13, -2.45], [1.93, -11.62, -3.23], [6.94, -10.29, -0.73], [6.95, -11.62, -3.16], [1.9, -10.28, -0.77], [4.41, -9.42, -0.27], [4.46, -12.52, -2.74], [1.56, -11.81, -0.04], [7.28, -10.18, 2.45], [7.3, -11.81, 0.02], [1.57, -10.18, 2.42], [1.91, -11.68, 1.65], [6.95, -10.3, 4.13], [6.9, -11.68, 1.69], [1.95, -10.34, 4.1], [4.43, -9.45, 4.61], [4.38, -12.65, 2.17], [1.57, -11.86, 4.85], [7.28, -10.16, 7.31], [7.3, -11.82, 4.86], [1.59, -10.14, 7.3], [1.94, -11.67, 6.53], [6.88, -10.31, 8.97], [6.94, -11.67, 6.54], [1.93, -10.21, 9.0], [4.38, -9.3, 9.59], [4.43, -12.59, 7.01], [5.97, -9.08, 0.03], [11.75, -7.41, 2.41], [11.77, -9.08, 0.0], [5.99, -7.44, 2.5], [6.32, -8.95, 1.71], [11.39, -7.54, 4.09], [11.37, -8.92, 1.67], [6.33, -7.57, 4.18], [8.87, -6.72, 4.6], [8.85, -9.85, 2.15], [5.99, -9.09, 4.89], [11.73, -7.42, 7.26], [11.72, -9.07, 4.82], [6.0, -7.41, 7.31], [6.34, -8.93, 6.57], [11.42, -7.57, 8.94], [11.38, -8.93, 6.5], [6.36, -7.55, 8.99], [8.89, -6.69, 9.43], [8.85, -9.8, 7.06], [6.02, -14.56, -0.01], [11.77, -12.89, 2.42], [11.75, -14.56, -0.01], [5.97, -12.92, 2.43], [6.36, -14.43, 1.67], [11.39, -13.03, 4.1], [11.4, -14.4, 1.67], [6.36, -13.05, 4.1], [8.87, -12.19, 4.59], [8.89, -15.29, 2.16]]}}, "notes_on_the_results": {"doubts": ["At 61.6 eV no site would count as empty if an atom could fill one from 0.05 bonds farther, so the threshold for a vacancy may rest on our rule for an empty site."]}, "run_times": ["r²SCAN relaxation of the crystal's own cell in VASP (10 atoms): 422 s on 16 vCPUs (Intel Xeon).", "r²SCAN relaxation in VASP (200 atoms): 617 s on 32 vCPUs (Intel Xeon).", "a leg of a r²SCAN trajectory in VASP, 32 runs (200 atoms): 381 to 4,011 s each on 32 vCPUs (AMD EPYC, Intel Xeon).", "r²SCAN relaxation after a trajectory, in VASP (200 atoms): 537 s on 32 vCPUs (AMD EPYC).", "single points in VASP (r²SCAN, PBEsol, RPBE), 3 runs (200 atoms): 252 to 404 s each on 32 vCPUs (AMD EPYC).", "single point in VASP (r²SCAN), 4 runs (200 atoms): 286 to 731 s each on 32 vCPUs (AMD EPYC, Intel Xeon).", "single points in VASP (r²SCAN, HSE06), 3 runs (200 atoms): 1,570 to 1,873 s each on 32 vCPUs (AMD EPYC, Intel Xeon).", "r²SCAN single point in VASP, with Bader's charges by critic2 (200 atoms): 233 s on 32 vCPUs (AMD EPYC)."]}